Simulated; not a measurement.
{"material": "amorphous Hf₀.₈Y₀.₂O₁.₉ on Si₃Ge", "family": "amorphous insulators on silicon, germanium and other cubic channels", "design": {"channel": "Si3Ge", "host": "Hf", "guest": "Y", "share": 0.2, "nitrogen": 0}, "what": "one cell of amorphous Hf₀.₈Y₀.₂O₁.₉", "formula": "Hf24Y6O57", "method": "Quenched from the melt with the learned potential PET-MAD, which also gave the vibrations, and relaxed with its cell in r²SCAN (our DFT code). The gap with vibrations is from one snapshot, so its difference from the gap at rest is noisy. A gap is at Γ. It passes over one filled level for every 20 anions, and up to as many empty ones that are spread over fewer than ten atoms. The optical permittivity is from r²SCAN in VASP.", "check_against_measurements": {"summary": "This method failed its check, against internal photoemission from one group on 12 channels and photoemission from seven groups on silicon. Between channels, a change in the insulator's conduction edge over the channel's valence edge was 0.68 eV off (root mean square), where 0.5 was allowed and predicting no change gives 0.70. A change of insulator was 0.69 eV off for electrons, against 0.64, and 0.87 for holes, against 0.92. Without silica, both were about twice as far off as predicting no change. Against internal photoemission, the conduction edges of insulators other than silica lay 0.5 eV too low on silicon, on average, and 0.5 eV too high on germanium. Barriers for holes were 0.7 eV too high on average, and Al₂O₃'s and HfO₂'s on silicon 0.9 to 2.3 eV too high. Nine of the alloy channels weren't compared, SiGe among them. The channel's gap, which the barrier for electrons subtracts, is unchecked, as are the density, the permittivity and the bonds.", "properties": {}}, "caveats": ["By our own rule, a cell is partly crystallised if its cations' strongest Bragg peak is over half a perfect crystal's. Glassy ones have 0.15 to 0.4 of it, and some lie between.", "The hybrid's gaps of these glasses can miss those of real films by about 2 eV either way. Silica's is 9.9 eV against a measured 8.9 (Afanas'ev and Stesmans, 2000)."], "quench_ps": 14.1, "partly_crystallised": false, "density_g_cm3": 7.562, "optical_permittivity_zz": 3.804, "gap_ev": {"r2scan": 4.766, "hse06": 5.808, "dielectric_dependent_pbe0": 6.679, "dielectric_dependent_pbe0_with_vibrations": 6.286}, "cations": {"Hf": {"anions_around": 5.917, "median_bond_angstrom": 2.078}, "Y": {"anions_around": 6.167, "median_bond_angstrom": 2.303}}, "largest_force_left_ev_angstrom": 0.05, "structure_from_learned_potential": {"lattice_angstrom": [[10.791, 0.0, 0.0], [0.0, 10.791, 0.0], [0.0, 0.0, 10.791]], "sites_fractional": [["O", 0.6189, 0.829, 0.3682], ["O", 0.1026, 0.8659, 0.408], ["Hf", 0.5067, 0.3174, 0.148], ["Hf", 0.7203, 0.4936, 0.3257], ["O", 0.8076, 0.858, 0.7935], ["Y", 0.8947, 0.3225, 0.1259], ["Hf", 0.9451, 0.2557, 0.7966], ["O", 0.8525, 0.2633, 0.9436], ["O", 0.669, 0.3806, 0.1006], ["O", 0.0721, 0.3917, 0.7904], ["O", 0.0204, 0.3407, 0.4868], ["O", 0.5275, 0.95, 0.936], ["O", 0.9849, 0.6984, 0.9429], ["O", 0.5438, 0.3988, 0.3164], ["O", 0.9012, 0.1039, 0.3994], ["Hf", 0.5306, 0.1155, 0.8446], ["O", 0.2259, 0.6081, 0.959], ["O", 0.0938, 0.6517, 0.2175], ["Hf", 0.045, 0.4691, 0.6268], ["Y", 0.9246, 0.7398, 0.1386], ["Y", 0.184, 0.0307, 0.7276], ["Hf", 0.0194, 0.7693, 0.5412], ["O", 0.5179, 0.6299, 0.4866], ["Y", 0.6593, 0.4416, 0.7078], ["O", 0.2368, 0.427, 0.5904], ["O", 0.7417, 0.7384, 0.0001], ["O", 0.288, 0.6613, 0.7311], ["O", 0.8169, 0.3294, 0.3196], ["Hf", 0.363, 0.5322, 0.8605], ["Hf", 0.0315, 0.022, 0.3041], ["O", 0.4446, 0.4823, 0.6865], ["Hf", 0.6753, 0.7393, 0.5319], ["O", 0.0907, 0.1486, 0.8765], ["O", 0.1716, 0.8983, 0.8996], ["Hf", 0.196, 0.2773, 0.4422], ["Hf", 0.3278, 0.5942, 0.562], ["Hf", 0.1335, 0.7288, 0.8405], ["O", 0.8896, 0.8887, 0.2682], ["Hf", 0.7247, 0.9292, 0.9658], ["O", 0.8337, 0.5435, 0.1685], ["O", 0.8469, 0.849, 0.5449], ["O", 0.9075, 0.9396, 0.0094], ["O", 0.3906, 0.2581, 0.4928], ["Y", 0.7305, 0.9895, 0.322], ["Hf", 0.6749, 0.562, 0.0436], ["O", 0.5168, 0.5528, 0.9467], ["O", 0.6038, 0.6126, 0.2166], ["O", 0.1081, 0.8491, 0.6747], ["O", 0.2247, 0.4141, 0.3214], ["O", 0.0021, 0.1343, 0.1507], ["Hf", 0.4814, 0.7152, 0.3154], ["O", 0.7657, 0.5133, 0.8851], ["Hf", 0.8465, 0.2563, 0.499], ["Hf", 0.8344, 0.6758, 0.8237], ["O", 0.3865, 0.8678, 0.238], ["O", 0.2568, 0.1122, 0.0581], ["O", 0.313, 0.3517, 0.8513], ["O", 0.1222, 0.6138, 0.5216], ["O", 0.7105, 0.0685, 0.8257], ["O", 0.3184, 0.7284, 0.4311], ["O", 0.6174, 0.8975, 0.6176], ["Hf", 0.3579, 0.2877, 0.6786], ["O", 0.3373, 0.6368, 0.2094], ["O", 0.5231, 0.164, 0.2623], ["O", 0.6644, 0.9863, 0.1325], ["O", 0.1773, 0.1223, 0.3565], ["Hf", 0.2186, 0.7823, 0.2771], ["Hf", 0.768, 0.9851, 0.6612], ["Hf", 0.0747, 0.0129, 0.0222], ["O", 0.5469, 0.2616, 0.7196], ["O", 0.1222, 0.9033, 0.1655], ["O", 0.3403, 0.3846, 0.0882], ["O", 0.8651, 0.3772, 0.6647], ["O", 0.7058, 0.6388, 0.6869], ["O", 0.8992, 0.1329, 0.6557], ["O", 0.1941, 0.197, 0.6208], ["Hf", 0.5589, 0.2503, 0.4301], ["Hf", 0.2122, 0.2729, 0.9884], ["O", 0.0914, 0.3792, 0.0792], ["Hf", 0.2096, 0.5088, 0.1694], ["O", 0.5012, 0.1936, 0.0054], ["Y", 0.4522, 0.0147, 0.1175], ["O", 0.7914, 0.6189, 0.4351], ["O", 0.6873, 0.126, 0.4946], ["O", 0.3647, 0.1073, 0.7625], ["O", 0.6831, 0.3749, 0.5081], ["O", 0.9834, 0.6402, 0.7079]]}, "structure_after_r2scan": {"lattice_angstrom": [[10.755, -0.017, -0.132], [-0.017, 10.684, 0.094], [-0.132, 0.094, 10.951]], "sites_fractional": [["O", 0.6185, 0.8294, 0.3673], ["O", 0.1005, 0.8606, 0.4072], ["Hf", 0.5059, 0.3162, 0.1475], ["Hf", 0.7246, 0.4943, 0.3241], ["O", 0.8052, 0.8579, 0.794], ["Y", 0.8935, 0.3239, 0.1238], ["Hf", 0.9387, 0.2533, 0.7974], ["O", 0.8506, 0.2627, 0.943], ["O", 0.6688, 0.3798, 0.1018], ["O", 0.0763, 0.3842, 0.7943], ["O", 0.0213, 0.3411, 0.4917], ["O", 0.5271, 0.9502, 0.9345], ["O", 0.9862, 0.6976, 0.9427], ["O", 0.5465, 0.3962, 0.3134], ["O", 0.9011, 0.1026, 0.3988], ["Hf", 0.5321, 0.1199, 0.8488], ["O", 0.227, 0.6055, 0.955], ["O", 0.0945, 0.6501, 0.2139], ["Hf", 0.0477, 0.4674, 0.6311], ["Y", 0.9269, 0.7441, 0.1354], ["Y", 0.1828, 0.0318, 0.7322], ["Hf", 0.017, 0.7705, 0.5422], ["O", 0.5212, 0.6255, 0.4851], ["Y", 0.6626, 0.442, 0.6996], ["O", 0.239, 0.4294, 0.5923], ["O", 0.7445, 0.7389, 0.9981], ["O", 0.2878, 0.6666, 0.731], ["O", 0.8201, 0.3288, 0.3185], ["Hf", 0.3667, 0.5384, 0.8595], ["Hf", 0.0291, 0.0208, 0.3041], ["O", 0.4483, 0.4886, 0.69], ["Hf", 0.6765, 0.7387, 0.5293], ["O", 0.0862, 0.1473, 0.8752], ["O", 0.1692, 0.8988, 0.9033], ["Hf", 0.1951, 0.2759, 0.4454], ["Hf", 0.3287, 0.5991, 0.5666], ["Hf", 0.1325, 0.7291, 0.8411], ["O", 0.8871, 0.887, 0.2681], ["Hf", 0.7267, 0.9297, 0.9636], ["O", 0.8358, 0.5442, 0.1689], ["O", 0.8442, 0.8529, 0.5459], ["O", 0.9088, 0.9402, 0.0106], ["O", 0.3913, 0.2617, 0.4957], ["Y", 0.7291, 0.9905, 0.3186], ["Hf", 0.6758, 0.5635, 0.0441], ["O", 0.5112, 0.5654, 0.9594], ["O", 0.6069, 0.6142, 0.2159], ["O", 0.1066, 0.8518, 0.6744], ["O", 0.2176, 0.4089, 0.319], ["O", 0.0005, 0.1337, 0.1517], ["Hf", 0.4822, 0.7109, 0.3145], ["O", 0.7583, 0.5134, 0.8858], ["Hf", 0.8487, 0.2536, 0.497], ["Hf", 0.8349, 0.6748, 0.8249], ["O", 0.3856, 0.8637, 0.2335], ["O", 0.2543, 0.1188, 0.0533], ["O", 0.3198, 0.3552, 0.8504], ["O", 0.1207, 0.6154, 0.5258], ["O", 0.7099, 0.0691, 0.8219], ["O", 0.3208, 0.7293, 0.4315], ["O", 0.6123, 0.8903, 0.6165], ["Hf", 0.3604, 0.2902, 0.68], ["O", 0.3366, 0.6315, 0.215], ["O", 0.5217, 0.1601, 0.2624], ["O", 0.666, 0.9853, 0.1284], ["O", 0.175, 0.1196, 0.3644], ["Hf", 0.2181, 0.7794, 0.2791], ["Hf", 0.7608, 0.9847, 0.6589], ["Hf", 0.0783, 0.0157, 0.025], ["O", 0.5496, 0.2633, 0.7202], ["O", 0.1212, 0.9043, 0.1687], ["O", 0.3378, 0.3835, 0.0873], ["O", 0.8674, 0.3794, 0.6645], ["O", 0.7119, 0.6381, 0.6831], ["O", 0.8975, 0.1318, 0.6556], ["O", 0.1962, 0.198, 0.6232], ["Hf", 0.5562, 0.2471, 0.4282], ["Hf", 0.2067, 0.2815, 0.9779], ["O", 0.0881, 0.382, 0.0727], ["Hf", 0.208, 0.5055, 0.1681], ["O", 0.5047, 0.1943, 0.0075], ["Y", 0.4537, 0.0112, 0.1136], ["O", 0.7958, 0.6173, 0.4363], ["O", 0.6862, 0.1201, 0.4943], ["O", 0.3656, 0.1097, 0.767], ["O", 0.6853, 0.3692, 0.505], ["O", 0.9848, 0.6387, 0.7116]]}, "run_times": ["r²SCAN and HSE06 on the channel's crystal in our DFT code (8 atoms): 120 s on 16 vCPUs (Intel Xeon).", "melt, quench and vibrations of the glass with PET-MAD, 6 runs (87 atoms): 1,227 to 1,283 s each on 4 vCPUs (AMD EPYC).", "r²SCAN relaxation of the glass in our DFT code, 6 runs (87 atoms): 89 to 566 s each on 16 vCPUs (AMD EPYC, Intel Xeon).", "levels of the glass in our DFT code, once with HSE06 and twice with dielectric-dependent PBE0, 6 runs (87 atoms): 328 to 394 s each on 16 vCPUs (AMD EPYC).", "melt and quench of the insulator on the channel with PET-MAD, 10 runs (220 atoms): 498 to 1,684 s each on 16 vCPUs (AMD EPYC, Intel Xeon).", "r²SCAN relaxation of the stack in our DFT code, 10 runs (220 atoms): 147 to 300 s each on 16 vCPUs (AMD EPYC, Intel Xeon)."]}